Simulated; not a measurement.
{"formula": "TbH3", "space_group": "P-3c1", "property": "Seebeck coefficient against doping and temperature", "of": {"carriers": "electrons"}, "method": {"name": "Boltzmann equation at a constant relaxation time, on HSE06's bands without spin–orbit coupling, as our own script fitted them to its levels and r²SCAN's", "program": "Our DFT code and BoltzTraP2 26.3.1", "known_error": "In our tests on five undoped semimetals at 300 K, it had the wrong sign in two, and missed the measured coefficients by 8 to 79 μV/K, while it gave another, Fe₂VAl, a false gap of about 1 eV. In later tests with our DFT code on ScAs and WSi₂, whose bands overlap by over 1 eV, it had the right signs, and missed their small coefficients by up to 7 μV/K. In our tests on 16 doped crystals with gaps under 1 eV in r²SCAN, it missed 66 measured coefficients by 20 μV/K in the median, and nine in ten by under 70. Those tests were with spin–orbit coupling."}, "notes": ["BoltzTraP2 interpolated the bands from 76 k-points that symmetry leaves distinct, and misses further points near the edges by about 4 meV.", "The undoped values hang on the gap, and the coefficient above all on the assumption that electrons and holes have the same relaxation time. At 300 K they hold only for a perfect crystal, since a real one's defects can outnumber so few carriers.", "Each mass is that of one parabolic band with as many electrons and the same conductivity or Seebeck coefficient. Those are of the electrons alone, and count the undoped crystal's own among them.", "The values without an axis are for grains of all orientations side by side.", "While one sign of carrier conducts, the coefficient depends on how the relaxation time changes with energy, and not on its length. The second set of values has scattering in proportion to the density of states, which in doped crystals missed measurements by more, nearly always falling short, and sometimes had the wrong sign.", "The highest power factor is sought among the dopings of 10¹⁷ to 10²¹ per cm³ that give the coefficient the carriers' own sign, and leave the Fermi level within 0.5 eV of the gap.", "Doping only moves the Fermi level in the static crystal's bands, which is crude at 10²¹ per cm³. Phonon drag and polarons are left out, and whether the crystal can be so doped or so heated isn't calculated.", "The remaining notes are on the crystal's structure and ground state.", "Tb is calculated as trivalent, with its 4f electrons held in the core, so their moment and levels are left out. Its PAW file is pslibrary's, regenerated with an added f projector that was set by agreement with VASP."], "caution": "Some of these results are doubtful; see the notes after them.", "structure": {"cell": {"a": 6.362, "c": 6.635}, "sites": [["Tb", "6f", 0.3372, 0, 0.25], ["H", "2a", 0, 0, 0.25], ["H", "4d", "1/3", "2/3", 0.1869], ["H", "12g", 0.0309, 0.352, 0.9087]], "relaxed_in": "r²SCAN", "starting_structure": "a calculated one from the Materials Project"}, "values": {"net_doping_per_cm3": [1e+18, 1e+19, 1e+20, 1e+21], "seebeck_coefficient_microvolt_per_K": {"300 K": [-378, -192, -57, null], "600 K": [-102, -260, -107, null], "900 K": [1, -177, -145, null]}, "seebeck_coefficient_with_scattering_by_density_of_states_microvolt_per_K": {"300 K": [-330, -152, -37, null], "600 K": [-24, -211, -75, null], "900 K": [53, -107, -106, null]}, "seebeck_coefficient_by_axis_microvolt_per_K": {"a": {"300 K": [-379, -192, -57, null], "600 K": [-119, -262, -107, null], "900 K": [-13, -186, -145, null]}, "c": {"300 K": [-378, -191, -57, null], "600 K": [-68, -258, -107, null], "900 K": [30, -159, -145, null]}}, "conductivity_over_relaxation_time_1e18_per_ohm_m_s": {"300 K": [0.068, 0.67, 6.5, null], "600 K": [0.19, 0.68, 6.5, null], "900 K": [0.75, 0.96, 6.4, null]}, "conductivity_over_relaxation_time_by_axis_1e18_per_ohm_m_s": {"a": {"300 K": [0.07, 0.7, 6.8, null], "600 K": [0.19, 0.7, 6.7, null], "900 K": [0.75, 0.98, 6.6, null]}, "c": {"300 K": [0.063, 0.62, 6.0, null], "600 K": [0.18, 0.63, 6.0, null], "900 K": [0.75, 0.91, 5.9, null]}}, "undoped_seebeck_coefficient_microvolt_per_K": {"300 K": 60, "600 K": 37, "900 K": 29}, "undoped_seebeck_coefficient_with_scattering_by_density_of_states_microvolt_per_K": {"300 K": 154, "600 K": 95, "900 K": 74}, "undoped_seebeck_coefficient_by_axis_microvolt_per_K": {"a": {"300 K": 33, "600 K": 19, "900 K": 15}, "c": {"300 K": 113, "600 K": 72, "900 K": 57}}, "undoped_conductivity_over_relaxation_time_1e18_per_ohm_m_s": {"300 K": 0.005, "600 K": 0.18, "900 K": 0.75}, "undoped_conductivity_over_relaxation_time_by_axis_1e18_per_ohm_m_s": {"a": {"300 K": 0.0049, "600 K": 0.18, "900 K": 0.75}, "c": {"300 K": 0.0051, "600 K": 0.18, "900 K": 0.76}}, "undoped_carriers_of_each_sign_per_cm3": {"300 K": 3.2e+16, "600 K": 1.2e+18, "900 K": 5.1e+18}, "fermi_level_above_the_conduction_band_bottom_eV": {"300 K": [-0.05, 0.02, 0.18, null], "600 K": [-0.12, -0.02, 0.17, null], "900 K": [-0.14, -0.08, 0.15, null]}, "conductivity_mass_in_electron_masses": {"300 K": [0.42, 0.42, 0.43, null], "600 K": [0.43, 0.43, 0.44, null], "900 K": [0.43, 0.43, 0.44, null]}, "seebeck_mass_in_electron_masses": {"300 K": [0.41, 0.41, 0.42, null], "600 K": [0.42, 0.42, 0.42, null], "900 K": [0.42, 0.42, 0.42, null]}, "highest_power_factor_over_relaxation_time_1e10_W_per_m_K2_s": {"300 K": 2.7, "600 K": 7.5, "900 K": 14}, "doping_at_that_power_factor_per_cm3": {"300 K": 2e+19, "600 K": 7e+19, "900 K": 1e+20}, "seebeck_coefficient_at_that_power_factor_microvolt_per_K": {"300 K": -134, "600 K": -130, "900 K": -128}, "gap_of_these_bands_eV": 0.27}, "ground_state": {"method": "r²SCAN", "program": "our DFT code", "energy_above_hull_meV_per_atom": 0, "magnetic_order_without_4f_moments": "none"}, "notes_on_the_results": {"notes": ["The bands are r²SCAN's, corrected by a fit to HSE06's own levels at 65 k-points. Near the edges the fit misses a point that is left out of it by about 24 meV, on average.", "The bands have a gap of 0.27 eV, against next to no gap or overlap in r²SCAN. The 4f electrons of Tb are held in the core. That leaves out their moments, which would scatter the carriers, and their levels, which may lie in the gap and trap them.", "Within 0.3 eV of their bottom, the conduction bands have minima at Γ (one valley).", "These bands leave out spin–orbit coupling, which our DFT code can't give with the PAW files that we made to hold 4f in the core. It would change the coefficient wherever it splits or moves a band's edge. In VASP's r²SCAN, the bands have next to no gap or overlap with it, and a gap or overlap of under 0.05 eV without.", "If the real crystal has a gap, even HSE06 may leave it too narrow or closed, since the structure was relaxed without one, which can move the bonds that set it.", "The undoped crystal's own electrons and holes change the coefficient by 10 μV/K or more up to 10¹⁹ per cm³ at 600 K and up to 10¹⁹ at 900 K, and the second set's often at heavier doping and lower temperature too. Those values, of which some even have their sign reversed, hang on the gap, and on giving electrons and holes the same relaxation time.", "A null Seebeck coefficient at one doping is where the Fermi level would lie over 0.5 eV beyond the gap, which wasn't calculated.", "The remaining notes are on the crystal's structure and ground state.", "The ground state's bands, in r²SCAN, touch or overlap only slightly, and that functional can close a real gap."]}, "run_times": {"this_property": ["Our DFT code, r²SCAN single point with band energies, 4 runs (24 atoms, 336 k-points): from 5 s (bands at 27 k-points) to 7 s (bands at 46 k-points) on 16 vCPUs, summing to 24 s.", "Gaussian-process model of a hybrid's correction to the bands, 4 runs: 1 s each on 4 vCPUs, summing to 4 s.", "Our DFT code, HSE06 single point with band energies, 3 runs (24 atoms, 48 k-points, light settings): from 95 s (bands at 5 k-points) to 7.7 min (bands at 28 k-points) on 16 vCPUs, summing to 14 min.", "BoltzTraP2, band interpolation and Boltzmann transport (24 atoms, 3 bands, 76 irreducible k-points): 2 s on 4 vCPUs (Intel Xeon).", "BoltzTraP2, band interpolation and search for valleys (24 atoms, 3 bands, 76 irreducible k-points): 2 s on 4 vCPUs (Intel Xeon).", "Together these used 3.9 vCPU-hours."]}}